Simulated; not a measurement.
{"formula": "ZrAuZn3", "space_group": "P2_1/m", "property": "optical response and colour of a metal", "method": {"name": "r²SCAN", "program": "dft", "known_error": "In our tests on 21 metals, its reflectance near 633 nm missed the measured one by 4 percentage points in the median, but by 19 to 28 in copper, TiN and AuAl₂, and in an earlier test by 38 in VN."}, "notes": ["The spectrum is that of independent particles, without local fields or spin–orbit coupling. The free electrons' damping isn't calculated, but taken as 0.1 eV. The transitions between bands are smeared by 0.1 eV, and their lifetimes, which would smooth peaks and dips, are left out.", "A reflectance is a flat surface's at normal incidence, and the colour is that of its mirror reflection in daylight. They and ε are means over polarisations. The film is free-standing and has that mean ε, and the sunlight is AM1.5G. The sphere is far smaller than the wavelength, and a value for a range is a mean over photon energy. The dip is the lowest clear local minimum from 390 to 750 nm, and its place is only rough.", "r²SCAN puts the filled d bands of Au too high, so any transitions from them begin too low, in a true metal by some tenths of an eV.", "The lowest plasmon is taken as the first energy at which ε₁ rises through zero with an ε₂ under 2, or under 5 if that zero is sharp. The strongest peak of energy loss can lie far higher. Over 8 eV ε₁ often grazes zero, so the plasmon can be many eV wide, and another zero could have counted. Its energy hasn't been tested against measurement."], "caution": "The crystal's structure or ground state is in some doubt; see the notes after the results.", "values": {"unscreened_plasma_energy_of_free_electrons_eV": 3.44, "least_unscreened_plasma_energy_over_polarisations_eV": 2.79, "polarisation_of_plasmon_and_onset": "in the direction in which the crystal conducts best", "lowest_plasmon_eV": 13.47, "interband_onset_eV": null, "reflectance_percent": {"450 nm": 50, "550 nm": 47, "633 nm": 53, "650 nm": 55}, "permittivity_at_633_nm": {"ε1": -1.9, "ε2": 17}, "dip_in_reflectance": {"wavelength_nm": 540, "reflectance_percent": 47}, "interband_ε2": {"0.5 eV": 76, "0.75 eV": 58, "1 eV": 44, "1.25 eV": 33, "1.5 eV": 26, "2 eV": 16, "3 eV": 15, "5 eV": 10}, "plasmonic_quality_−ε1/ε2_at_633_nm": 0.11, "colour_CIELAB": {"L*": 75, "a*": 3, "b*": -1, "C*": 4}, "sunlight_absorbed_by_an_opaque_piece_percent": 42, "daylight_through_a_10_nm_film_percent": 27, "width_of_hyperbolic_range_eV": 0.0, "absorption_of_a_small_sphere_in_water_um2_per_um3": {"400 to 700 nm": 15, "700 to 1350 nm": 5.0}, "mean_interband_ε2_from_800_to_2500_nm": 45}, "structure": {"cell": {"a": 7.005, "b": 4.147, "c": 5.887, "beta": 108.65}, "sites": [["Zr", "2e", 0.2017, 0.25, 0.1758], ["Au", "2e", 0.4472, 0.25, 0.8105], ["Zn", "2e", 0.0188, 0.25, 0.6419], ["Zn", "2e", 0.6318, 0.25, 0.4862], ["Zn", "2e", 0.7993, 0.25, 0.16]], "relaxed_in": "r²SCAN", "starting_structure": "a calculated one from the Alexandria database"}, "ground_state": {"method": "r²SCAN", "program": "dft", "energy_above_hull_meV_per_atom": 36, "magnetic_order": "none"}, "notes_on_the_results": {"notes": ["The free electrons' plasma energy is 3.44 eV (4.3 along b, 3.0 nearly perpendicular to the bc plane and 2.8 at 9° from c). The plasmon is given for light polarised in the direction in which the crystal conducts best. That polarisation's ε₁ first rises through zero at 2.03 eV, but with an ε₂ of 14 that is too damped to count as a plasmon. The lowest zero that is sharp, or has little loss, is the plasmon at 13.47 eV.", "For light polarised in the direction in which the crystal conducts best, the ε₂ of the transitions between bands is already over 1 at 0.3 eV, the lowest energy that is looked at, so no onset is given. A clear window, in which it stays under 1 just above the plasmon, is looked for only where the plasmon lies under 5 eV.", "At 633 nm, by axis, ε is −4.6 + 17i at 29° from a, −1.5 + 14i along b and 0.50 + 19i at 47° from c. Depending on the polarisation, the reflectance runs from 50 to 57%, a contrast of 6 points by the unrounded values.", "The absorption of a small sphere of it in water has no strong, clear peak between 0.5 and 5 eV, but rises to 53 μm² per μm³ by 5 eV. The sphere's plasmon needs ε₁ near −3.5 and a small ε₂.", "From 2.47 eV to 4.20 eV, ε₁ is negative for one polarisation and positive for another, and that is the widest of several such stretches. But to count as hyperbolic it has to be larger in size than ε₂ in both, and no such range is 0.05 eV wide. Within that stretch it comes nearest at 2.72 eV, where ε is −2.9 + 18i along c and 3.1 + 17i perpendicular to the bc plane.", "The remaining notes are on the crystal's structure and ground state.", "The crystal's relaxation moved far from the starting structure."]}, "run_times": {"this_property": ["r²SCAN single point with independent-particle optics (10 atoms, 378 k-points, 127 bands, k·p interpolation between the k-points): 42 s on 16 vCPUs (AMD EPYC)."]}}